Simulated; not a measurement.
{"subject": "Diffusion of one Mn adatom on Os(0001)", "series": ["Adatoms on Os(0001), in which the adatom changes", "Mn adatoms on metals' close-packed faces, in which the substrate's metal changes"], "substrate": "The cell has Os₆₄ and one adatom, in 10.92 × 10.92 Å at 60°, and is 22.0 Å high. It was cut from the hcp crystal (a = 2.731 Å in r²SCAN+rVV10, and r²SCAN+rVV10's c/a of 1.578), with close-packed rows along x, and its lowest 32 atoms are held. The clean slab was relaxed in each semilocal method, also from one random shake, which found nothing lower by over 0.02 eV. No other reconstruction was tried, whatever the real face does.", "method": {"r²SCAN+rVV10": "Plane-wave PAW in the DFT code, with a cutoff of 570 eV (the middle of a smooth one), 3 × 3 k-points centred on Γ, Gaussian smearing of 0.15 eV extrapolated to zero, and a dipole correction. Spin is collinear, with a free moment. Each site and saddle is converged to 0.03 eV/Å on DFT's own forces, and each saddle's DFT curvature along its path is negative or nearly zero, unless a doubt says otherwise. Forces had an SCF tolerance of 1e-6 eV an atom, which is looser than the default. Each energy had the default, and the program's search for lower electronic states.", "PBEsol": "Converged in the same way at its own lattice constant (-0.1%), with a cutoff of 420 eV. Its points began at r²SCAN+rVV10's, and it had no search of its own for other sites or paths.", "RPBE": "Converged in the same way at its own lattice constant (+1.2%), with a cutoff of 420 eV. Its points began at r²SCAN+rVV10's, and it had no search of its own for other sites or paths.", "search": "The learned potential PET-OMat-S v1.0.0, corrected to this case's 11 r²SCAN+rVV10 points, proposed the structures. From 6 unlike places it found 2 sites and traced 2 paths between sites, and 4 exchanges with one surface atom, of which DFT followed the lowest if it came within about 0.6 eV of the hops. Every energy here is DFT's, but which sites a saddle joins, and the stability of each point in other directions, rest on that corrected potential. An exchange that DFT didn't follow can still end far below the adatom's lowest site.", "left_out": "The energies have no zero-point or thermal part, and no spin–orbit coupling. The cell is neutral, and the surface has no defects but those named."}, "known_errors": ["Against 87 measured barriers on flat faces, mostly of metals, r²SCAN+rVV10's median error is 26% (0.08 eV), more often too high than too low, which misses our mark of 20%. Between cases that share an adatom or a substrate and differ by over 0.1 eV, it has the right order in 169 of 186 pairs, with a mean error of 47% of the mean difference. The measurements have errors too, and those of different laboratories sometimes differ severalfold. On the 67 that all three have, the median errors are 25% in r²SCAN+rVV10, 26% in PBEsol and 19% in RPBE.", "Against 26 measured adsorption energies of metal atoms, nearly all on metals, r²SCAN+rVV10's median error is 26% (0.53 eV; always guessing the measured median gives 15%), and it binds too strongly in 21. That misses our mark of 10%.", "A harder search from other starts, begun on another potential, was made for 24 random cases of this sort. It changed none of 31 barriers by over 0.03 eV, and 2 more had a value in only one of the searches. Rearranged structures are only met by chance, and it met one over 0.1 eV below the usual search's lowest in 1 of those cases. In one its lowest site was 1.6 eV (20%) higher.", "In 15 random cases on flat metals, two more layers with a finer k-mesh and more vacuum changed barriers by a mean of 0.01 eV (2% of their mean size) and at most 0.03 eV, and adsorption energies by a mean of 0.04 eV (1% or less of their mean size) and at most 0.14 eV. In 1 case the larger cell gave no barrier. In one more the two cells' lowest sites were unlike structures, 2.8 eV apart.", "In 11 random cases on flat metals, a wider cell changed barriers by a mean of 0.01 eV (3% of their mean size) and at most 0.07 eV, and adsorption energies by a mean of 0.04 eV (1% of their mean size) and at most 0.11 eV. In one more the two cells' lowest sites were unlike structures, 1.1 eV apart."], "meanings": "An adsorption energy is from the clean slab and the free atom, and is negative where the atom binds. A barrier for hopping is the highest saddle on the lowest route that was found from the adatom's lowest site to a copy of it, less that site's energy. A structure counts as rearranged, and not as a site, if an atom of the slab has left its place, or if the adatom lies over 2 Å below where it would touch the slab from above (by covalent radii).", "energies_eV": {"barrier for hopping, in the easiest direction": {"r²SCAN+rVV10": 0.201, "PBEsol": 0.26, "RPBE": 0.206}, "adsorption energy": {"r²SCAN+rVV10": -3.895, "PBEsol": -4.232, "RPBE": -3.316}}, "agreement_between_methods": ["The barrier for hopping spans 0.059 eV among these 3 methods, or 27% of their mean size.", "The adsorption energy spans 0.916 eV among these 3 methods, or 24% of their mean size.", "They agree on the sign of each energy that more than one of them gives."], "rates_per_second": {"about": "At 25, 100, 250 and 400 °C, for crossing one copy of that saddle from the site that its barrier counts from, by transition-state theory with no tunnelling or recrossing. Every method takes r²SCAN+rVV10's prefactors, which treat the adatom alone, on a held slab, as a quantum harmonic oscillator. The prefactors haven't been checked against measurements, and an error of 0.1 eV in a barrier changes a rate 49-fold at 25 °C and 5.6-fold at 400 °C.", "hopping, in the easiest direction": {"prefactor": "2.5e12, 2.5e12, 2.5e12, 2.5e12 (from vibrations of 3.0, 3.0 and 6.1 THz at the site, and 3.5 and 6.3 THz across the saddle)", "r²SCAN+rVV10": "1.0e9, 4.9e9, 2.9e10, 7.9e10", "PBEsol": "1.0e8, 7.8e8, 7.9e9, 2.9e10", "RPBE": "8.4e8, 4.2e9, 2.6e10, 7.3e10", "fastest_over_slowest": "9.9, 6.3, 3.7, 2.8"}}, "routes_in_r²SCAN+rVV10": {"barrier for hopping, in the easiest direction": "Routes of this height span the whole plane. On the corrected potential one of them has 2 moves, of 1.6 and 1.6 Å, and advances by (1.4, 2.4) Å."}, "sites_and_saddles_in_r²SCAN+rVV10": {"lowest site": {"place": "an hcp hollow (above an atom of the second layer)", "nearest_neighbours_A": "3 Os at 2.56", "height_over_the_clean_slab's_outermost_atom_A": 1.99, "most_displaced_atom_of_the_slab": "Os, by 0.08 Å", "adatom's_Bader_charge_e": 0.68, "adatom's_Hirshfeld_moment_muB": 4.31, "cell's_moment_muB": 4.04, "change_in_the_work_function_eV": -0.79, "atoms_around_the_adatom_A": "Mn 0.00 0.00 0.00; Os -1.43 -0.82 -1.96; Os 1.43 -0.82 -1.96; Os 0.00 1.65 -1.96; Os 0.00 -3.16 -1.99; Os 2.74 1.58 -1.99; Os -2.74 1.58 -1.99; Os 0.00 0.00 -4.07"}, "saddle of the hop": {"energy_over_the_lowest_site_eV": 0.201, "place": "0.2 Å from a bridge", "nearest_neighbours_A": "2 Os at 2.51, 1 Os at 2.98", "height_over_the_clean_slab's_outermost_atom_A": 2.07, "most_displaced_atom_of_the_slab": "Os, by 0.07 Å", "adatom's_Bader_charge_e": 0.69, "adatom's_Hirshfeld_moment_muB": 4.45, "cell's_moment_muB": 4.15, "change_in_the_work_function_eV": -0.87, "adatom's_rough_share_of_the_motion_along_the_path": 0.98, "atoms_around_the_adatom_A": "Mn 0.00 0.00 0.00; Os 1.43 0.20 -2.05; Os -1.43 0.20 -2.05; Os 0.00 -2.17 -2.04; Os 0.00 2.58 -2.05; Os 2.73 -2.17 -2.07; Os -2.74 -2.17 -2.07"}, "other site 1": {"energy_over_the_lowest_site_eV": 0.152, "place": "an fcc hollow (above no atom of the second layer)", "nearest_neighbours_A": "3 Os at 2.59", "height_over_the_clean_slab's_outermost_atom_A": 2.05, "most_displaced_atom_of_the_slab": "Os, by 0.05 Å", "adatom's_Bader_charge_e": 0.7, "adatom's_Hirshfeld_moment_muB": 4.4, "cell's_moment_muB": 4.04, "change_in_the_work_function_eV": -0.84, "atoms_around_the_adatom_A": "Mn 0.00 0.00 0.00; Os 0.00 -1.62 -2.02; Os 1.40 0.81 -2.02; Os -1.40 0.81 -2.02; Os 2.74 -1.58 -2.04; Os -2.74 -1.58 -2.04; Os 0.00 3.16 -2.04"}}, "clean_surface": {"work_function_eV": {"r²SCAN+rVV10": 5.48, "PBEsol": 5.47, "RPBE": 5.2}, "top_layer's_d_band_centre_from_the_Fermi_level_eV": {"r²SCAN+rVV10": {"Os": -1.7}}}, "free_atom": {"moment_muB": {"r²SCAN+rVV10": 5.0, "PBEsol": 5.0, "RPBE": 5.0}}, "run_times": ["r²SCAN+rVV10 relaxation of a bulk metal in the DFT code (2 atoms): 18 s on 8 vCPUs (AMD EPYC).", "r²SCAN+rVV10 relaxation of a clean slab (64 atoms): 483 s on 16 vCPUs (AMD EPYC).", "search for sites and paths on the learned potential PET-OMat-S v1.0.0 (65 atoms): 187 s on 8 vCPUs (AMD EPYC).", "r²SCAN+rVV10 single points that steer the search in the DFT code, 2 runs (65 atoms): 17 to 19 s each on one H100.", "search for sites and paths on the learned potential PET-OMat-S v1.0.0, corrected to the DFT points so far, 2 runs (65 atoms): 76 to 115 s each on 8 vCPUs (Intel Xeon).", "r²SCAN+rVV10 points that settle a minimum, and its search for lower states, in the DFT code, 2 runs (65 atoms): 43 to 46 s each on one H100.", "r²SCAN+rVV10 points that settle a saddle, and its search for lower states, in the DFT code (65 atoms): 45 s on one H100.", "r²SCAN+rVV10 single point of a clean slab, with the search for lower states, in the DFT code (64 atoms): 1,715 s on 16 vCPUs (Intel Xeon).", "r²SCAN+rVV10 states of a free atom in the DFT code (1 atoms): 38 s on 8 vCPUs (AMD EPYC).", "r²SCAN+rVV10 single points for the adatom's vibrations in the DFT code, 2 runs (65 atoms): 36 to 39 s each on one H100.", "PBEsol relaxation of a bulk metal in the DFT code (2 atoms): 9 s on 8 vCPUs (AMD EPYC).", "PBEsol relaxation of a clean slab, 2 runs (64 atoms): 23 to 319 s each on 16 vCPUs (AMD EPYC).", "PBEsol single point of a clean slab, with the search for lower states, in the DFT code (64 atoms): 318 s on 16 vCPUs (AMD EPYC).", "PBEsol states of a free atom in the DFT code (1 atoms): 10 s on 8 vCPUs (AMD EPYC).", "PBEsol points that settle a minimum, and its search for lower states, in the DFT code, 2 runs (65 atoms): 34 to 37 s each on one H100.", "PBEsol points that settle a saddle, and its search for lower states, in the DFT code (65 atoms): 31 s on one H100.", "RPBE relaxation of a bulk metal in the DFT code (2 atoms): 9 s on 8 vCPUs (AMD EPYC).", "RPBE relaxation of a clean slab, 2 runs (64 atoms): 32 to 323 s each on 16 vCPUs (AMD EPYC).", "RPBE single point of a clean slab, with the search for lower states, in the DFT code (64 atoms): 361 s on 16 vCPUs (AMD EPYC).", "RPBE states of a free atom in the DFT code (1 atoms): 13 s on 8 vCPUs (AMD EPYC).", "RPBE points that settle a minimum, and its search for lower states, in the DFT code, 2 runs (65 atoms): 34 to 35 s each on one H100.", "RPBE points that settle a saddle, and its search for lower states, in the DFT code (65 atoms): 63 s on one H100."]}